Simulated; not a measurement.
{"formula": "SnSe", "space_group": "Pnma", "property": "relaxed structure and ground state", "method": {"name": "PBEsol", "program": "dft", "in_general": "The crystal is relaxed with density functional theory in a plane-wave PAW code, using PBEsol, a GGA functional, with spin. DFT starts from a learned potential's guess (PET-MAD or PET-OMat) where that lies near the starting structure, and from the starting structure too where the guess goes far. A few collinear magnetic orders are tried wherever a moment survives, and the relaxation keeps the starting symmetry unless such an order lowers it. All this is at 0 K, for perfectly ordered crystals, without zero-point energy, spin–orbit coupling, a Hubbard U or long-range dispersion forces."}, "structure": {"cell": {"a": 11.434, "b": 4.153, "c": 4.361}, "sites": [["Sn", "4c", 0.1181, 0.25, 0.0946], ["Se", "4c", 0.3574, 0.25, 0.0233]], "relaxed_in": "PBEsol", "starting_structure": "a calculated one from the Materials Project", "before_relaxation": {"space_group": "Pnma", "cell": {"a": 11.664, "b": 4.126, "c": 4.701}, "sites": [["Sn", "4c", 0.1188, 0.25, 0.1234], ["Se", "4c", 0.3514, 0.25, 0.0092]]}}, "values": {"volume_Å3_per_atom": 25.88, "density_g_per_cm3": 6.34, "formation_energy_eV_per_atom": -0.439, "band_gap_eV": 0.36, "least_direct_gap_eV": 0.45, "magnetic_order": "none"}, "notes_on_the_results": {"notes": ["Relaxed SnSe: space group Pnma, 8 atoms in the primitive cell, 25.88 Å³ per atom, 6.34 g/cm³", "Neighbours: Sn has 6 Se (3 at 2.75 to 2.81 and 3 at 3.26 to 3.41 Å) and 2 Sn at 3.50 Å [1 more Se at 4.02 Å]. Se has 6 Sn (3 at 2.75 to 2.81 and 3 at 3.26 to 3.41 Å).", "The strongest bonds, judged by their lengths, form layers, and the shortest contact between those is Sn–Se at 3.41 Å.", "Formation energy: −0.439 eV per atom, from white Sn (space group I4_1/amd; PBEsol puts this form 26 meV per atom lower than grey Sn) and trigonal Se (space group P3_121).", "Magnetism: no moments survive from a start with parallel spins.", "Band gap (PBEsol): 0.36 eV, indirect, from a point near k = (0, 0, 0.35) to a point near k = (0.03, 0.32, 0). The least direct gap is 0.45 eV, at a point near k = (0, 0.32, 0). Here k is in the reciprocal axes of the conventional cell."]}, "run_times": {"this_calculation": ["PBEsol single point (8 atoms, 40 k-points, spin-polarised): 23 s on 4 vCPUs (Intel Xeon).", "PBEsol relaxation, 3 runs (8 atoms): from 73 s (80 k-points, 10 steps) to 2.8 min (100 k-points, 8 steps) on 4 vCPUs (Intel Xeon), summing to 6.5 min.", "PBEsol single point with band energies, 5 runs (8 atoms, 100 k-points): from 12 s (bands at 21 k-points) to 20 s (bands at 41 k-points) on 4 vCPUs (Intel Xeon), summing to 81 s.", "Together these used 33 vCPU-minutes."]}}